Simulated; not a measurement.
{"formula": "Cs5H2F3", "space_group": "C2/m", "property": "electric field gradients and quadrupole couplings", "method": {"name": "r²SCAN+rVV10", "program": "dft", "known_error": "In our tests on 74 crystals, 83 quadrupole couplings of various elements lay typically 10% from the measured ones, and within 25% four times in five, though small ones can be far off."}, "notes": ["The gradients are for atoms at rest. Vzz is the tensor's principal value of largest size. A coupling is the size of eQVzz/h, for the isotope's tabulated quadrupole moment Q (Stone, IAEA, INDC(NDS)-0833, 2021). A site's number counts its element's sites in the structure's order.", "Our tests had no ²H.", "The remaining notes are on the crystal's structure and ground state.", "The gap in r²SCAN+rVV10 is typically 20 to 30% too narrow, by our tests."], "values": {"sites": {"Cs1": {"Vzz_1e21_V_per_m2": -12.7, "asymmetry": 0.19, "Vzz_axis": "towards a neighbouring F", "isotope": "133Cs", "quadrupole_coupling_size_MHz": 1.06, "highest_NQR_line_MHz": 0.225}, "Cs2": {"Vzz_1e21_V_per_m2": -3.65, "asymmetry": 0.6, "Vzz_axis": "at 34° to its shortest bond (to F)", "isotope": "133Cs", "quadrupole_coupling_size_MHz": 0.303, "highest_NQR_line_MHz": 0.063}, "Cs3": {"Vzz_1e21_V_per_m2": -2.0, "asymmetry": 0.26, "Vzz_axis": "at 64° to its shortest bond (to F)", "isotope": "133Cs", "quadrupole_coupling_size_MHz": 0.166, "highest_NQR_line_MHz": 0.035}, "H": {"Vzz_1e21_V_per_m2": 0.0}, "F1": {"Vzz_1e21_V_per_m2": -0.54, "asymmetry": 0.14}, "F2": {"Vzz_1e21_V_per_m2": -0.45, "asymmetry": 0.1}}}, "structure": {"cell": {"a": 15.539, "b": 4.211, "c": 11.045, "beta": 126.08}, "sites": [["Cs", "2a", 0, 0, 0], ["Cs", "4i", 0.0935, 0, 0.4154], ["Cs", "4i", 0.299, 0, 0.1941], ["H", "4i", 0.3327, 0, 0.7334], ["F", "2d", 0, 0.5, 0.5], ["F", "4i", 0.1135, 0, 0.8721]], "relaxed_in": "r²SCAN+rVV10", "starting_structure": "a calculated one from the Alexandria database"}, "ground_state": {"method": "r²SCAN+rVV10", "program": "dft", "energy_above_hull_meV_per_atom": 34, "magnetic_order": "none"}, "notes_on_the_results": {"notes": ["At H, Vzz is under 0.005 in size, and is counted as zero."]}, "run_times": {"this_property": ["r²SCAN+rVV10 single point with electric field gradients (10 atoms, 135 k-points): 13 s on 16 vCPUs (Intel Xeon)."]}}